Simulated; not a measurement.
{"material": "amorphous La₀.₇Zn₀.₃O₁.₁₆N₀.₁₃ on GaN", "family": "amorphous insulators on GaN and silicon carbide", "design": {"channel": "GaN", "host": "La", "guest": "Zn", "share": 0.3, "nitrogen": 0.1}, "what": "one periodic stack of amorphous La₀.₇Zn₀.₃O₁.₁₆N₀.₁₃ and GaN(0001), with two interfaces", "formula": "Ga120La33Zn14H18N127O62", "method": "Quenched from the melt with the learned potential PET-MAD, and partly relaxed in r²SCAN with the channel's inner planes held. The barriers use this stack's line-up, HSE06 edges for the channel, and dielectric-dependent PBE0 edges for the vibrating glass. The channel is two mirrored halves, whose backs are capped with hydrogen and face each other across a gap.", "check_against_measurements": {"summary": "Barriers for holes were compared with 18 photoemission values from three groups, mostly of simple oxides on GaN. A change of insulator within one group's values was 0.63 eV off, against 1.03 eV for predicting no change, but among the metal oxides alone it was hardly better than predicting no change. Barriers for electrons failed the same check (1.6 eV off, no better than no change), and oxynitrides, the interface's own dipole and the other properties are unchecked.", "properties": {"barrier for holes": {"bar": "missed, with an error in a change of 0.63 eV, where 0.5 was allowed and predicting no change gives 1.03", "least_change_taken_as_resolved": "0.65 eV"}}, "failed": {"barrier for electrons": "an error in a change of 1.63 eV, against a bar of 0.50 and 1.60 for predicting no change"}}, "known_limit": "Against 12 measured cases on GaN and SiC, ten of this method's conduction edges were within about 0.8 eV, as often high as low. MgO's was about 3 eV too low, and that of an oxide of Al and Ti 1.5 eV too high. So a change in the barrier for electrons between insulators was no better than predicting none.", "caveats": ["By our own rule, a cell is partly crystallised if its cations' strongest Bragg peak is over half a perfect crystal's. Glassy ones have 0.15 to 0.4 of it, and some lie between.", "The hybrid's gaps of these glasses can miss those of real films by about 2 eV either way. Silica's is 9.9 eV against a measured 8.9 (Afanas'ev and Stesmans, 2000), and MgO's barriers on GaN are 2.3 eV for holes and 0.1 for electrons, against a measured 1.2 and 2.8 (Supardan and colleagues, 2019)."], "against_photoemission": "This very pair wasn't compared. In the check's La₂O₃ on GaN, the barrier for holes is 0.97 eV below one group's measured value. Nitrogen moves the valence edge, and this design may miss by another amount.", "quench_ps": 13.8, "partly_crystallised": false, "strongest_bragg_peak_of_the_cations": 0.195, "barriers_ev": {"electrons": 0.93, "holes": -0.276}, "r2scan_gap_at_one_k_point_ev": 0.996, "largest_force_left_ev_angstrom": 0.285, "structure_from_learned_potential": {"lattice_angstrom": [[9.567, 5.524, 0.0], [-9.567, 5.524, 0.0], [0.0, 0.0, 49.033]], "sites_fractional": [["Ga", 0.0004, 0.5021, 0.5708], ["Ga", 0.1681, 0.8375, 0.5734], ["Ga", 0.9944, 0.9947, 0.5727], ["Ga", 0.1648, 0.3292, 0.5741], ["Ga", 0.3257, 0.6604, 0.5751], ["Ga", 0.3394, 0.1708, 0.5747], ["Ga", 0.5017, 0.5125, 0.5727], ["Ga", 0.6629, 0.8311, 0.5638], ["Ga", 0.4989, 0.9986, 0.5719], ["Ga", 0.6656, 0.3365, 0.5726], ["Ga", 0.8326, 0.6628, 0.5723], ["Ga", 0.8325, 0.171, 0.5645], ["N", 0.1675, 0.6702, 0.5594], ["N", 0.335, 0.0027, 0.5593], ["N", 0.1646, 0.1622, 0.5605], ["N", 0.3284, 0.498, 0.56], ["N", 0.4937, 0.8276, 0.5593], ["N", 0.5018, 0.3424, 0.5597], ["N", 0.6719, 0.6697, 0.5576], ["N", 0.8305, 0.0016, 0.5584], ["N", 0.6643, 0.1683, 0.5587], ["N", 0.8319, 0.4984, 0.5584], ["N", 0.998, 0.8309, 0.5594], ["N", 0.0022, 0.3337, 0.5583], ["Ga", 0.1675, 0.6682, 0.5197], ["Ga", 0.3323, 0.0006, 0.5197], ["Ga", 0.1676, 0.1666, 0.5203], ["Ga", 0.3326, 0.4999, 0.52], ["Ga", 0.4961, 0.832, 0.5186], ["Ga", 0.4995, 0.3341, 0.5199], ["Ga", 0.6673, 0.6641, 0.5178], ["Ga", 0.8353, 0.0004, 0.5174], ["Ga", 0.6643, 0.1673, 0.5183], ["Ga", 0.8329, 0.4997, 0.519], ["Ga", 0.0002, 0.8325, 0.5196], ["Ga", 0.0032, 0.3357, 0.5182], ["N", 0.0, 0.5, 0.5062], ["N", 0.1667, 0.8333, 0.5062], ["N", 0.0, 0.0, 0.5062], ["N", 0.1667, 0.3333, 0.5062], ["N", 0.3333, 0.6667, 0.5062], ["N", 0.3333, 0.1667, 0.5062], ["N", 0.5, 0.5, 0.5062], ["N", 0.6667, 0.8333, 0.5062], ["N", 0.5, 0.0, 0.5062], ["N", 0.6667, 0.3333, 0.5062], ["N", 0.8333, 0.6667, 0.5062], ["N", 0.8333, 0.1667, 0.5062], ["Ga", 0.0, 0.5, 0.4663], ["Ga", 0.1667, 0.8333, 0.4663], ["Ga", 0.0, 0.0, 0.4663], ["Ga", 0.1667, 0.3333, 0.4663], ["Ga", 0.3333, 0.6667, 0.4663], ["Ga", 0.3333, 0.1667, 0.4663], ["Ga", 0.5, 0.5, 0.4663], ["Ga", 0.6667, 0.8333, 0.4663], ["Ga", 0.5, 0.0, 0.4663], ["Ga", 0.6667, 0.3333, 0.4663], ["Ga", 0.8333, 0.6667, 0.4663], ["Ga", 0.8333, 0.1667, 0.4663], ["N", 0.1667, 0.6667, 0.4532], ["N", 0.3333, 1.0, 0.4532], ["N", 0.1667, 0.1667, 0.4532], ["N", 0.3333, 0.5, 0.4532], ["N", 0.5, 0.8333, 0.4532], ["N", 0.5, 0.3333, 0.4532], ["N", 0.6667, 0.6667, 0.4532], ["N", 0.8333, 1.0, 0.4532], ["N", 0.6667, 0.1667, 0.4532], ["N", 0.8333, 0.5, 0.4532], ["N", 0.0, 0.8333, 0.4532], ["N", 1.0, 0.3333, 0.4532], ["Ga", 0.1667, 0.6667, 0.4133], ["Ga", 0.3333, 1.0, 0.4133], ["Ga", 0.1667, 0.1667, 0.4133], ["Ga", 0.3333, 0.5, 0.4133], ["Ga", 0.5, 0.8333, 0.4133], ["Ga", 0.5, 0.3333, 0.4133], ["Ga", 0.6667, 0.6667, 0.4133], ["Ga", 0.8333, 1.0, 0.4133], ["Ga", 0.6667, 0.1667, 0.4133], ["Ga", 0.8333, 0.5, 0.4133], ["Ga", 0.0, 0.8333, 0.4133], ["Ga", 1.0, 0.3333, 0.4133], ["N", 0.0, 0.5, 0.4003], ["N", 0.1667, 0.8333, 0.4003], ["N", 0.0, 0.0, 0.4003], ["N", 0.1667, 0.3333, 0.4003], ["N", 0.3333, 0.6667, 0.4003], ["N", 0.3333, 0.1667, 0.4003], ["N", 0.5, 0.5, 0.4003], ["N", 0.6667, 0.8333, 0.4003], ["N", 0.5, 0.0, 0.4003], ["N", 0.6667, 0.3333, 0.4003], ["N", 0.8333, 0.6667, 0.4003], ["N", 0.8333, 0.1667, 0.4003], ["Ga", 0.0, 0.5, 0.3603], ["Ga", 0.1667, 0.8333, 0.3603], ["Ga", 0.0, 0.0, 0.3603], ["Ga", 0.1667, 0.3333, 0.3603], ["Ga", 0.3333, 0.6667, 0.3603], ["Ga", 0.3333, 0.1667, 0.3603], ["Ga", 0.5, 0.5, 0.3603], ["Ga", 0.6667, 0.8333, 0.3603], ["Ga", 0.5, 0.0, 0.3603], ["Ga", 0.6667, 0.3333, 0.3603], ["Ga", 0.8333, 0.6667, 0.3603], ["Ga", 0.8333, 0.1667, 0.3603], ["N", 0.1667, 0.6667, 0.3473], ["N", 0.3333, 1.0, 0.3473], ["N", 0.1667, 0.1667, 0.3473], ["N", 0.3333, 0.5, 0.3473], ["N", 0.5, 0.8333, 0.3473], ["N", 0.5, 0.3333, 0.3473], ["N", 0.6667, 0.6667, 0.3473], ["N", 0.8333, 1.0, 0.3473], ["N", 0.6667, 0.1667, 0.3473], ["N", 0.8333, 0.5, 0.3473], ["N", 0.0, 0.8333, 0.3473], ["N", 1.0, 0.3333, 0.3473], ["H", 0.3333, 1.0, 0.3265], ["H", 0.1667, 0.1667, 0.3265], ["H", 0.3333, 0.5, 0.3265], ["H", 0.5, 0.8333, 0.3265], ["H", 0.6667, 0.6667, 0.3265], ["H", 0.6667, 0.1667, 0.3265], ["H", 0.8333, 0.5, 0.3265], ["H", 0.0, 0.8333, 0.3265], ["H", 1.0, 0.3333, 0.3265], ["Ga", 0.9999, 0.5015, 0.9986], ["Ga", 0.1813, 0.8378, 0.9996], ["Ga", 0.0073, 0.9956, 0.9995], ["Ga", 0.168, 0.3277, 0.9982], ["Ga", 0.3354, 0.6648, 0.9987], ["Ga", 0.3393, 0.165, 0.0008], ["Ga", 0.5023, 0.506, 0.0019], ["Ga", 0.6758, 0.8402, 0.9984], ["Ga", 0.5048, 0.9965, 0.999], ["Ga", 0.6653, 0.3317, 0.0088], ["Ga", 0.8301, 0.6642, 0.9993], ["Ga", 0.8389, 0.1708, 0.0006], ["N", 0.168, 0.6654, 0.0123], ["N", 0.3428, 0.0016, 0.0138], ["N", 0.1715, 0.1645, 0.0128], ["N", 0.3308, 0.4973, 0.0132], ["N", 0.5038, 0.8306, 0.0121], ["N", 0.5011, 0.3369, 0.0144], ["N", 0.6712, 0.6726, 0.0134], ["N", 0.8421, 0.0041, 0.0127], ["N", 0.668, 0.165, 0.0135], ["N", 0.8343, 0.4995, 0.0129], ["N", 0.0048, 0.8273, 0.012], ["N", 0.0046, 0.3377, 0.0126], ["Ga", 0.1673, 0.6666, 0.0524], ["Ga", 0.3344, 0.9998, 0.0532], ["Ga", 0.1667, 0.1668, 0.0527], ["Ga", 0.3318, 0.4996, 0.0527], ["Ga", 0.5004, 0.8321, 0.0523], ["Ga", 0.4978, 0.3337, 0.0545], ["Ga", 0.6677, 0.6684, 0.053], ["Ga", 0.8345, 0.9999, 0.0526], ["Ga", 0.6665, 0.1636, 0.054], ["Ga", 0.8364, 0.5027, 0.0538], ["Ga", 0.0012, 0.8329, 0.0524], ["Ga", 0.0015, 0.3345, 0.0525], ["N", 0.0, 0.5, 0.066], ["N", 0.1667, 0.8333, 0.066], ["N", 0.0, 0.0, 0.066], ["N", 0.1667, 0.3333, 0.066], ["N", 0.3333, 0.6667, 0.066], ["N", 0.3333, 0.1667, 0.066], ["N", 0.5, 0.5, 0.066], ["N", 0.6667, 0.8333, 0.066], ["N", 0.5, 0.0, 0.066], ["N", 0.6667, 0.3333, 0.066], ["N", 0.8333, 0.6667, 0.066], ["N", 0.8333, 0.1667, 0.066], ["Ga", 0.0, 0.5, 0.1059], ["Ga", 0.1667, 0.8333, 0.1059], ["Ga", 0.0, 0.0, 0.1059], ["Ga", 0.1667, 0.3333, 0.1059], ["Ga", 0.3333, 0.6667, 0.1059], ["Ga", 0.3333, 0.1667, 0.1059], ["Ga", 0.5, 0.5, 0.1059], ["Ga", 0.6667, 0.8333, 0.1059], ["Ga", 0.5, 0.0, 0.1059], ["Ga", 0.6667, 0.3333, 0.1059], ["Ga", 0.8333, 0.6667, 0.1059], ["Ga", 0.8333, 0.1667, 0.1059], ["N", 0.1667, 0.6667, 0.119], ["N", 0.3333, 1.0, 0.119], ["N", 0.1667, 0.1667, 0.119], ["N", 0.3333, 0.5, 0.119], ["N", 0.5, 0.8333, 0.119], ["N", 0.5, 0.3333, 0.119], ["N", 0.6667, 0.6667, 0.119], ["N", 0.8333, 1.0, 0.119], ["N", 0.6667, 0.1667, 0.119], ["N", 0.8333, 0.5, 0.119], ["N", 0.0, 0.8333, 0.119], ["N", 1.0, 0.3333, 0.119], ["Ga", 0.1667, 0.6667, 0.1589], ["Ga", 0.3333, 1.0, 0.1589], ["Ga", 0.1667, 0.1667, 0.1589], ["Ga", 0.3333, 0.5, 0.1589], ["Ga", 0.5, 0.8333, 0.1589], ["Ga", 0.5, 0.3333, 0.1589], ["Ga", 0.6667, 0.6667, 0.1589], ["Ga", 0.8333, 1.0, 0.1589], ["Ga", 0.6667, 0.1667, 0.1589], ["Ga", 0.8333, 0.5, 0.1589], ["Ga", 0.0, 0.8333, 0.1589], ["Ga", 1.0, 0.3333, 0.1589], ["N", 0.0, 0.5, 0.172], ["N", 0.1667, 0.8333, 0.172], ["N", 0.0, 0.0, 0.172], ["N", 0.1667, 0.3333, 0.172], ["N", 0.3333, 0.6667, 0.172], ["N", 0.3333, 0.1667, 0.172], ["N", 0.5, 0.5, 0.172], ["N", 0.6667, 0.8333, 0.172], ["N", 0.5, 0.0, 0.172], ["N", 0.6667, 0.3333, 0.172], ["N", 0.8333, 0.6667, 0.172], ["N", 0.8333, 0.1667, 0.172], ["Ga", 0.0, 0.5, 0.2119], ["Ga", 0.1667, 0.8333, 0.2119], ["Ga", 0.0, 0.0, 0.2119], ["Ga", 0.1667, 0.3333, 0.2119], ["Ga", 0.3333, 0.6667, 0.2119], ["Ga", 0.3333, 0.1667, 0.2119], ["Ga", 0.5, 0.5, 0.2119], ["Ga", 0.6667, 0.8333, 0.2119], ["Ga", 0.5, 0.0, 0.2119], ["Ga", 0.6667, 0.3333, 0.2119], ["Ga", 0.8333, 0.6667, 0.2119], ["Ga", 0.8333, 0.1667, 0.2119], ["N", 0.1667, 0.6667, 0.2249], ["N", 0.3333, 1.0, 0.2249], ["N", 0.1667, 0.1667, 0.2249], ["N", 0.3333, 0.5, 0.2249], ["N", 0.5, 0.8333, 0.2249], ["N", 0.5, 0.3333, 0.2249], ["N", 0.6667, 0.6667, 0.2249], ["N", 0.8333, 1.0, 0.2249], ["N", 0.6667, 0.1667, 0.2249], ["N", 0.8333, 0.5, 0.2249], ["N", 0.0, 0.8333, 0.2249], ["N", 1.0, 0.3333, 0.2249], ["H", 0.3333, 1.0, 0.2457], ["H", 0.1667, 0.1667, 0.2457], ["H", 0.3333, 0.5, 0.2457], ["H", 0.5, 0.8333, 0.2457], ["H", 0.6667, 0.6667, 0.2457], ["H", 0.6667, 0.1667, 0.2457], ["H", 0.8333, 0.5, 0.2457], ["H", 0.0, 0.8333, 0.2457], ["H", 1.0, 0.3333, 0.2457], ["O", 0.1425, 0.3115, 0.6112], ["N", 0.5211, 0.1344, 0.6672], ["O", 0.8278, 0.9043, 0.7077], ["O", 0.6575, 0.8178, 0.8278], ["O", 0.8124, 0.6453, 0.9618], ["N", 0.6632, 0.0761, 0.8504], ["La", 0.0704, 0.8161, 0.6905], ["La", 0.3643, 0.3353, 0.9368], ["O", 0.5671, 0.2496, 0.7658], ["La", 0.3454, 0.8348, 0.639], ["O", 0.5557, 0.8606, 0.6611], ["N", 0.4335, 0.0354, 0.9051], ["La", 0.3617, 0.7645, 0.92], ["O", 0.1949, 0.055, 0.6786], ["N", 0.1539, 0.3119, 0.9588], ["N", 0.594, 0.6363, 0.7306], ["O", 0.7414, 0.1831, 0.7949], ["La", 0.8946, 0.2615, 0.8664], ["O", 0.0549, 0.3252, 0.6841], ["La", 0.3096, 0.1498, 0.7537], ["Zn", 0.9855, 0.8089, 0.6239], ["O", 0.6471, 0.3818, 0.8279], ["O", 0.3603, 0.5952, 0.7913], ["La", 0.5316, 0.1545, 0.8122], ["Zn", 0.6704, 0.0029, 0.9403], ["La", 0.5663, 0.3771, 0.874], ["O", 0.3841, 0.1798, 0.9645], ["Zn", 0.8414, 0.4874, 0.6262], ["O", 0.9897, 0.4818, 0.6073], ["O", 0.9475, 0.8628, 0.8998], ["La", 0.7102, 0.1552, 0.7481], ["O", 0.8286, 0.1826, 0.9634], ["O", 0.9425, 0.3677, 0.7536], ["Zn", 0.704, 0.2861, 0.6754], ["O", 0.3381, 0.9678, 0.7791], ["Zn", 0.6463, 0.8368, 0.7296], ["O", 0.0196, 0.6141, 0.8344], ["O", 0.4504, 0.313, 0.7167], ["O", 0.1656, 0.8532, 0.6112], ["Zn", 0.3175, 0.4423, 0.8813], ["La", 0.9335, 0.6432, 0.874], ["La", 0.1672, 0.3927, 0.7684], ["O", 0.7515, 0.3186, 0.7138], ["Zn", 0.1473, 0.4769, 0.954], ["O", 0.1666, 0.6801, 0.6715], ["La", 0.9675, 0.1189, 0.9379], ["O", 0.5021, 0.5188, 0.9651], ["La", 0.6042, 0.5829, 0.8165], ["O", 0.9263, 0.8338, 0.6593], ["O", 0.8285, 0.4198, 0.889], ["O", 0.7038, 0.8658, 0.9608], ["O", 0.5352, 0.5897, 0.6076], ["O", 0.2239, 0.8626, 0.962], ["La", 0.3474, 0.7538, 0.7617], ["La", 0.1579, 0.8554, 0.8091], ["O", 0.5432, 0.9375, 0.7241], ["O", 0.3039, 0.247, 0.8893], ["La", 0.1973, 0.2305, 0.834], ["La", 0.3825, 0.483, 0.7047], ["O", 0.6108, 0.4284, 0.9183], ["La", 0.2375, 0.004, 0.8841], ["O", 0.9536, 0.0805, 0.8512], ["Zn", 0.7382, 0.6983, 0.6996], ["O", 0.2749, 0.2643, 0.7897], ["O", 0.1487, 0.7575, 0.8998], ["O", 0.3026, 0.6537, 0.6123], ["O", 0.8815, 0.6492, 0.7165], ["La", 0.8922, 0.4591, 0.7955], ["O", 0.5203, 0.9938, 0.9614], ["Zn", 0.5119, 0.1495, 0.626], ["O", 0.3142, 0.6533, 0.961], ["Zn", 0.3942, 0.1943, 0.6841], ["O", 0.0989, 0.9608, 0.7323], ["O", 0.6207, 0.6107, 0.6681], ["O", 0.195, 0.2713, 0.7325], ["Zn", 0.6039, 0.0588, 0.8889], ["N", 0.7968, 0.152, 0.9092], ["O", 0.7192, 0.6342, 0.8616], ["La", 0.1667, 0.1343, 0.6343], ["O", 0.0488, 0.344, 0.8113], ["O", 0.6684, 0.3333, 0.6103], ["O", 0.7836, 0.5915, 0.7808], ["O", 0.8201, 0.642, 0.6103], ["O", 0.4177, 0.4481, 0.846], ["La", 0.7725, 0.3342, 0.9339], ["O", 0.9488, 0.9623, 0.609], ["La", 0.6658, 0.4575, 0.7386], ["La", 0.6402, 0.6674, 0.9337], ["Zn", 0.5484, 0.9895, 0.6867], ["O", 0.9888, 0.5041, 0.9593], ["O", 0.8718, 0.4366, 0.6619], ["Zn", 0.5328, 0.8945, 0.8377], ["O", 0.1313, 0.6515, 0.7834], ["La", 0.0398, 0.1149, 0.7029], ["O", 0.9973, 0.936, 0.7966], ["O", 0.5168, 0.9944, 0.6085], ["O", 0.2874, 0.0671, 0.8388], ["O", 0.3449, 0.8178, 0.83], ["N", 0.3668, 0.1931, 0.6125], ["La", 0.0, 0.4724, 0.7083], ["O", 0.4032, 0.5578, 0.9112], ["O", 0.2439, 0.5676, 0.731], ["O", 0.7707, 0.9624, 0.7622], ["O", 0.1443, 0.4001, 0.8656], ["O", 0.0225, 0.9789, 0.962], ["La", 0.7717, 0.8785, 0.8732], ["La", 0.02, 0.7825, 0.9409], ["La", 0.8355, 0.0386, 0.8071], ["O", 0.3393, 0.3354, 0.6638], ["La", 0.224, 0.577, 0.8301], ["O", 0.5985, 0.8498, 0.9065], ["La", 0.1133, 0.4617, 0.6412], ["La", 0.7022, 0.7993, 0.6409], ["Zn", 0.3896, 0.037, 0.944], ["La", 0.531, 0.4271, 0.6354], ["La", 0.8886, 0.8231, 0.7559]]}, "structure_after_r2scan": {"lattice_angstrom": [[9.567, 5.524, 0.0], [-9.567, 5.524, 0.0], [0.0, 0.0, 49.033]], "sites_fractional": [["Ga", 0.0001, 0.5017, 0.5711], ["Ga", 0.1669, 0.8374, 0.5739], ["Ga", 0.9947, 0.9959, 0.5727], ["Ga", 0.1647, 0.3298, 0.5744], ["Ga", 0.3254, 0.6607, 0.5757], ["Ga", 0.3392, 0.1712, 0.5751], ["Ga", 0.5018, 0.5131, 0.5728], ["Ga", 0.6624, 0.8304, 0.5649], ["Ga", 0.4982, 0.9984, 0.5722], ["Ga", 0.6653, 0.337, 0.573], ["Ga", 0.8324, 0.6628, 0.5728], ["Ga", 0.8324, 0.1713, 0.5653], ["N", 0.167, 0.6704, 0.5596], ["N", 0.3341, 0.0022, 0.5595], ["N", 0.1648, 0.1632, 0.5604], ["N", 0.3286, 0.4989, 0.5601], ["N", 0.4938, 0.8276, 0.5595], ["N", 0.502, 0.3429, 0.5597], ["N", 0.6723, 0.6701, 0.5576], ["N", 0.8297, 0.0015, 0.5585], ["N", 0.664, 0.1686, 0.5589], ["N", 0.8317, 0.4986, 0.5586], ["N", 0.9976, 0.8312, 0.5594], ["N", 0.0021, 0.3337, 0.5584], ["Ga", 0.1675, 0.6684, 0.52], ["Ga", 0.3321, 0.0005, 0.52], ["Ga", 0.1677, 0.1668, 0.5205], ["Ga", 0.3324, 0.5, 0.5202], ["Ga", 0.4961, 0.8319, 0.519], ["Ga", 0.4996, 0.3343, 0.5201], ["Ga", 0.6676, 0.6645, 0.5182], ["Ga", 0.8349, 0.0003, 0.5178], ["Ga", 0.6643, 0.1674, 0.5187], ["Ga", 0.8328, 0.4997, 0.5193], ["Ga", 0.0002, 0.8324, 0.5198], ["Ga", 0.0031, 0.3356, 0.5186], ["N", 0.0, 0.5, 0.5062], ["N", 0.1667, 0.8333, 0.5062], ["N", 0.0, 0.0, 0.5062], ["N", 0.1667, 0.3333, 0.5062], ["N", 0.3333, 0.6667, 0.5062], ["N", 0.3333, 0.1667, 0.5062], ["N", 0.5, 0.5, 0.5062], ["N", 0.6667, 0.8333, 0.5062], ["N", 0.5, 0.0, 0.5062], ["N", 0.6667, 0.3333, 0.5062], ["N", 0.8333, 0.6667, 0.5062], ["N", 0.8333, 0.1667, 0.5062], ["Ga", 0.0, 0.5, 0.4663], ["Ga", 0.1667, 0.8333, 0.4663], ["Ga", 0.0, 0.0, 0.4663], ["Ga", 0.1667, 0.3333, 0.4663], ["Ga", 0.3333, 0.6667, 0.4663], ["Ga", 0.3333, 0.1667, 0.4663], ["Ga", 0.5, 0.5, 0.4663], ["Ga", 0.6667, 0.8333, 0.4663], ["Ga", 0.5, 0.0, 0.4663], ["Ga", 0.6667, 0.3333, 0.4663], ["Ga", 0.8333, 0.6667, 0.4663], ["Ga", 0.8333, 0.1667, 0.4663], ["N", 0.1667, 0.6667, 0.4532], ["N", 0.3333, 1.0, 0.4532], ["N", 0.1667, 0.1667, 0.4532], ["N", 0.3333, 0.5, 0.4532], ["N", 0.5, 0.8333, 0.4532], ["N", 0.5, 0.3333, 0.4532], ["N", 0.6667, 0.6667, 0.4532], ["N", 0.8333, 1.0, 0.4532], ["N", 0.6667, 0.1667, 0.4532], ["N", 0.8333, 0.5, 0.4532], ["N", 0.0, 0.8333, 0.4532], ["N", 1.0, 0.3333, 0.4532], ["Ga", 0.1667, 0.6667, 0.4133], ["Ga", 0.3333, 1.0, 0.4133], ["Ga", 0.1667, 0.1667, 0.4133], ["Ga", 0.3333, 0.5, 0.4133], ["Ga", 0.5, 0.8333, 0.4133], ["Ga", 0.5, 0.3333, 0.4133], ["Ga", 0.6667, 0.6667, 0.4133], ["Ga", 0.8333, 1.0, 0.4133], ["Ga", 0.6667, 0.1667, 0.4133], ["Ga", 0.8333, 0.5, 0.4133], ["Ga", 0.0, 0.8333, 0.4133], ["Ga", 1.0, 0.3333, 0.4133], ["N", 0.0, 0.5, 0.4003], ["N", 0.1667, 0.8333, 0.4003], ["N", 0.0, 0.0, 0.4003], ["N", 0.1667, 0.3333, 0.4003], ["N", 0.3333, 0.6667, 0.4003], ["N", 0.3333, 0.1667, 0.4003], ["N", 0.5, 0.5, 0.4003], ["N", 0.6667, 0.8333, 0.4003], ["N", 0.5, 0.0, 0.4003], ["N", 0.6667, 0.3333, 0.4003], ["N", 0.8333, 0.6667, 0.4003], ["N", 0.8333, 0.1667, 0.4003], ["Ga", 0.0, 0.5, 0.3603], ["Ga", 0.1667, 0.8333, 0.3603], ["Ga", 0.0, 0.0, 0.3603], ["Ga", 0.1667, 0.3333, 0.3603], ["Ga", 0.3333, 0.6667, 0.3603], ["Ga", 0.3333, 0.1667, 0.3603], ["Ga", 0.5, 0.5, 0.3603], ["Ga", 0.6667, 0.8333, 0.3603], ["Ga", 0.5, 0.0, 0.3603], ["Ga", 0.6667, 0.3333, 0.3603], ["Ga", 0.8333, 0.6667, 0.3603], ["Ga", 0.8333, 0.1667, 0.3603], ["N", 0.1667, 0.6667, 0.3473], ["N", 0.3333, 1.0, 0.3473], ["N", 0.1667, 0.1667, 0.3473], ["N", 0.3333, 0.5, 0.3473], ["N", 0.5, 0.8333, 0.3473], ["N", 0.5, 0.3333, 0.3473], ["N", 0.6667, 0.6667, 0.3473], ["N", 0.8333, 1.0, 0.3473], ["N", 0.6667, 0.1667, 0.3473], ["N", 0.8333, 0.5, 0.3473], ["N", 0.0, 0.8333, 0.3473], ["N", 1.0, 0.3333, 0.3473], ["H", 0.3333, 1.0, 0.3265], ["H", 0.1667, 0.1667, 0.3265], ["H", 0.3333, 0.5, 0.3265], ["H", 0.5, 0.8333, 0.3265], ["H", 0.6667, 0.6667, 0.3265], ["H", 0.6667, 0.1667, 0.3265], ["H", 0.8333, 0.5, 0.3265], ["H", 0.0, 0.8333, 0.3265], ["H", 1.0, 0.3333, 0.3265], ["Ga", 0.9956, 0.4993, 0.9987], ["Ga", 0.1772, 0.8349, 0.0007], ["Ga", 0.0045, 0.9947, 0.9996], ["Ga", 0.1648, 0.327, 0.998], ["Ga", 0.3316, 0.6635, 0.9965], ["Ga", 0.3353, 0.1606, 0.0008], ["Ga", 0.4977, 0.5022, 0.0012], ["Ga", 0.6717, 0.8377, 0.9977], ["Ga", 0.5058, 0.0012, 0.9989], ["Ga", 0.6637, 0.3313, 0.0087], ["Ga", 0.8261, 0.6624, 0.9992], ["Ga", 0.8377, 0.1704, 0.0005], ["N", 0.1661, 0.6626, 0.0123], ["N", 0.341, 0.9995, 0.0143], ["N", 0.1692, 0.1634, 0.0129], ["N", 0.3287, 0.4981, 0.0127], ["N", 0.5, 0.8305, 0.0111], ["N", 0.4979, 0.3338, 0.0141], ["N", 0.6662, 0.6698, 0.0131], ["N", 0.8384, 0.0015, 0.0125], ["N", 0.6689, 0.1665, 0.0143], ["N", 0.8318, 0.4997, 0.0134], ["N", 0.0012, 0.8259, 0.0124], ["N", 0.0024, 0.3368, 0.0132], ["Ga", 0.1674, 0.6659, 0.0521], ["Ga", 0.3345, 0.9997, 0.0533], ["Ga", 0.1664, 0.1668, 0.0525], ["Ga", 0.3313, 0.5001, 0.0522], ["Ga", 0.4994, 0.8317, 0.0515], ["Ga", 0.4973, 0.3335, 0.0541], ["Ga", 0.6669, 0.668, 0.0526], ["Ga", 0.8339, 0.9995, 0.0523], ["Ga", 0.6668, 0.164, 0.054], ["Ga", 0.8362, 0.5027, 0.0537], ["Ga", 0.0005, 0.8326, 0.0524], ["Ga", 0.0012, 0.3343, 0.0525], ["N", 0.0, 0.5, 0.066], ["N", 0.1667, 0.8333, 0.066], ["N", 0.0, 0.0, 0.066], ["N", 0.1667, 0.3333, 0.066], ["N", 0.3333, 0.6667, 0.066], ["N", 0.3333, 0.1667, 0.066], ["N", 0.5, 0.5, 0.066], ["N", 0.6667, 0.8333, 0.066], ["N", 0.5, 0.0, 0.066], ["N", 0.6667, 0.3333, 0.066], ["N", 0.8333, 0.6667, 0.066], ["N", 0.8333, 0.1667, 0.066], ["Ga", 0.0, 0.5, 0.1059], ["Ga", 0.1667, 0.8333, 0.1059], ["Ga", 0.0, 0.0, 0.1059], ["Ga", 0.1667, 0.3333, 0.1059], ["Ga", 0.3333, 0.6667, 0.1059], ["Ga", 0.3333, 0.1667, 0.1059], ["Ga", 0.5, 0.5, 0.1059], ["Ga", 0.6667, 0.8333, 0.1059], ["Ga", 0.5, 0.0, 0.1059], ["Ga", 0.6667, 0.3333, 0.1059], ["Ga", 0.8333, 0.6667, 0.1059], ["Ga", 0.8333, 0.1667, 0.1059], ["N", 0.1667, 0.6667, 0.119], ["N", 0.3333, 1.0, 0.119], ["N", 0.1667, 0.1667, 0.119], ["N", 0.3333, 0.5, 0.119], ["N", 0.5, 0.8333, 0.119], ["N", 0.5, 0.3333, 0.119], ["N", 0.6667, 0.6667, 0.119], ["N", 0.8333, 1.0, 0.119], ["N", 0.6667, 0.1667, 0.119], ["N", 0.8333, 0.5, 0.119], ["N", 0.0, 0.8333, 0.119], ["N", 1.0, 0.3333, 0.119], ["Ga", 0.1667, 0.6667, 0.1589], ["Ga", 0.3333, 1.0, 0.1589], ["Ga", 0.1667, 0.1667, 0.1589], ["Ga", 0.3333, 0.5, 0.1589], ["Ga", 0.5, 0.8333, 0.1589], ["Ga", 0.5, 0.3333, 0.1589], ["Ga", 0.6667, 0.6667, 0.1589], ["Ga", 0.8333, 1.0, 0.1589], ["Ga", 0.6667, 0.1667, 0.1589], ["Ga", 0.8333, 0.5, 0.1589], ["Ga", 0.0, 0.8333, 0.1589], ["Ga", 1.0, 0.3333, 0.1589], ["N", 0.0, 0.5, 0.172], ["N", 0.1667, 0.8333, 0.172], ["N", 0.0, 0.0, 0.172], ["N", 0.1667, 0.3333, 0.172], ["N", 0.3333, 0.6667, 0.172], ["N", 0.3333, 0.1667, 0.172], ["N", 0.5, 0.5, 0.172], ["N", 0.6667, 0.8333, 0.172], ["N", 0.5, 0.0, 0.172], ["N", 0.6667, 0.3333, 0.172], ["N", 0.8333, 0.6667, 0.172], ["N", 0.8333, 0.1667, 0.172], ["Ga", 0.0, 0.5, 0.2119], ["Ga", 0.1667, 0.8333, 0.2119], ["Ga", 0.0, 0.0, 0.2119], ["Ga", 0.1667, 0.3333, 0.2119], ["Ga", 0.3333, 0.6667, 0.2119], ["Ga", 0.3333, 0.1667, 0.2119], ["Ga", 0.5, 0.5, 0.2119], ["Ga", 0.6667, 0.8333, 0.2119], ["Ga", 0.5, 0.0, 0.2119], ["Ga", 0.6667, 0.3333, 0.2119], ["Ga", 0.8333, 0.6667, 0.2119], ["Ga", 0.8333, 0.1667, 0.2119], ["N", 0.1667, 0.6667, 0.2249], ["N", 0.3333, 1.0, 0.2249], ["N", 0.1667, 0.1667, 0.2249], ["N", 0.3333, 0.5, 0.2249], ["N", 0.5, 0.8333, 0.2249], ["N", 0.5, 0.3333, 0.2249], ["N", 0.6667, 0.6667, 0.2249], ["N", 0.8333, 1.0, 0.2249], ["N", 0.6667, 0.1667, 0.2249], ["N", 0.8333, 0.5, 0.2249], ["N", 0.0, 0.8333, 0.2249], ["N", 1.0, 0.3333, 0.2249], ["H", 0.3333, 1.0, 0.2457], ["H", 0.1667, 0.1667, 0.2457], ["H", 0.3333, 0.5, 0.2457], ["H", 0.5, 0.8333, 0.2457], ["H", 0.6667, 0.6667, 0.2457], ["H", 0.6667, 0.1667, 0.2457], ["H", 0.8333, 0.5, 0.2457], ["H", 0.0, 0.8333, 0.2457], ["H", 1.0, 0.3333, 0.2457], ["O", 0.143, 0.3138, 0.6114], ["N", 0.5182, 0.1321, 0.6674], ["O", 0.8298, 0.9053, 0.712], ["O", 0.6348, 0.788, 0.831], ["O", 0.8038, 0.6411, 0.962], ["N", 0.6392, 0.0566, 0.8485], ["La", 0.0632, 0.8109, 0.6907], ["La", 0.3438, 0.3093, 0.9368], ["O", 0.5679, 0.2495, 0.7661], ["La", 0.3429, 0.8365, 0.6398], ["O", 0.5548, 0.8644, 0.6615], ["N", 0.4061, 0.9798, 0.9067], ["La", 0.3315, 0.7155, 0.9121], ["O", 0.1944, 0.0519, 0.6786], ["N", 0.1435, 0.3055, 0.9593], ["N", 0.5826, 0.6301, 0.7311], ["O", 0.7453, 0.1971, 0.7973], ["La", 0.876, 0.2487, 0.868], ["O", 0.0602, 0.3243, 0.6843], ["La", 0.3068, 0.1425, 0.7548], ["Zn", 0.9823, 0.8137, 0.6244], ["O", 0.6108, 0.3804, 0.8297], ["O", 0.3632, 0.5878, 0.7911], ["La", 0.5247, 0.1549, 0.814], ["Zn", 0.6401, 0.9704, 0.9378], ["La", 0.5494, 0.3924, 0.876], ["O", 0.3666, 0.1587, 0.9644], ["Zn", 0.8414, 0.4872, 0.6266], ["O", 0.9859, 0.4769, 0.6073], ["O", 0.9646, 0.8724, 0.8999], ["La", 0.7032, 0.1512, 0.7497], ["O", 0.8306, 0.1799, 0.9637], ["O", 0.9386, 0.3613, 0.7539], ["Zn", 0.7034, 0.2808, 0.6753], ["O", 0.3525, 0.9511, 0.7823], ["Zn", 0.6427, 0.8323, 0.732], ["O", 0.9967, 0.5878, 0.8343], ["O", 0.4402, 0.3048, 0.7176], ["O", 0.1617, 0.8524, 0.6115], ["Zn", 0.2701, 0.397, 0.8812], ["La", 0.9245, 0.6196, 0.8757], ["La", 0.1575, 0.385, 0.769], ["O", 0.7473, 0.3107, 0.7138], ["Zn", 0.1306, 0.4674, 0.9538], ["O", 0.1666, 0.678, 0.6716], ["La", 0.9532, 0.1089, 0.9381], ["O", 0.4862, 0.4982, 0.9646], ["La", 0.528, 0.5369, 0.8089], ["O", 0.9238, 0.8449, 0.6596], ["O", 0.7989, 0.3953, 0.889], ["O", 0.6889, 0.8519, 0.9601], ["O", 0.5363, 0.5927, 0.6074], ["O", 0.2127, 0.8522, 0.9637], ["La", 0.352, 0.7478, 0.7608], ["La", 0.1632, 0.8363, 0.8107], ["O", 0.54, 0.935, 0.7249], ["O", 0.2783, 0.2207, 0.8879], ["La", 0.1726, 0.1822, 0.8291], ["La", 0.3735, 0.4748, 0.7053], ["O", 0.5809, 0.3775, 0.9219], ["La", 0.2285, 0.9802, 0.8839], ["O", 0.936, 0.0658, 0.8515], ["Zn", 0.732, 0.7002, 0.701], ["O", 0.3156, 0.2877, 0.7905], ["O", 0.1248, 0.7288, 0.902], ["O", 0.3012, 0.6557, 0.6127], ["O", 0.8746, 0.6456, 0.7157], ["La", 0.8811, 0.4595, 0.7948], ["O", 0.5424, 0.0345, 0.9621], ["Zn", 0.5118, 0.1502, 0.6264], ["O", 0.3071, 0.6467, 0.9584], ["Zn", 0.3925, 0.1915, 0.6845], ["O", 0.1026, 0.9473, 0.7331], ["O", 0.6192, 0.6126, 0.6684], ["O", 0.1807, 0.2527, 0.7353], ["Zn", 0.58, 0.0356, 0.8876], ["N", 0.7696, 0.1223, 0.9085], ["O", 0.712, 0.6264, 0.8795], ["La", 0.1666, 0.1361, 0.6348], ["O", 0.0532, 0.3119, 0.8133], ["O", 0.6664, 0.335, 0.6107], ["O", 0.7875, 0.5938, 0.7786], ["O", 0.8222, 0.6432, 0.6107], ["O", 0.3649, 0.4382, 0.8442], ["La", 0.7394, 0.3003, 0.9349], ["O", 0.9496, 0.9672, 0.6089], ["La", 0.6626, 0.455, 0.7376], ["La", 0.6251, 0.6447, 0.9329], ["Zn", 0.546, 0.9905, 0.6878], ["O", 0.9758, 0.4975, 0.9603], ["O", 0.8728, 0.4308, 0.6617], ["Zn", 0.5077, 0.8624, 0.8413], ["O", 0.1365, 0.6361, 0.7852], ["La", 0.0392, 0.1095, 0.7027], ["O", 0.0395, 0.9617, 0.7964], ["O", 0.5161, 0.9948, 0.6086], ["O", 0.2843, 0.0459, 0.8378], ["O", 0.3125, 0.7796, 0.8436], ["N", 0.3655, 0.193, 0.6127], ["La", 0.9965, 0.4649, 0.709], ["O", 0.4025, 0.5188, 0.908], ["O", 0.2364, 0.5578, 0.7314], ["O", 0.7496, 0.9471, 0.7661], ["O", 0.1149, 0.4263, 0.8754], ["O", 0.0143, 0.9752, 0.9625], ["La", 0.7647, 0.8642, 0.8756], ["La", 0.0138, 0.7765, 0.9413], ["La", 0.8009, 0.0283, 0.8109], ["O", 0.3388, 0.3351, 0.6639], ["La", 0.2064, 0.5463, 0.8326], ["O", 0.5766, 0.821, 0.9063], ["La", 0.1104, 0.4614, 0.6419], ["La", 0.6985, 0.8011, 0.6414], ["Zn", 0.3743, 0.0094, 0.9447], ["La", 0.5295, 0.4292, 0.636], ["La", 0.895, 0.8296, 0.7585]]}, "definitions": "The barrier for holes is the channel's valence edge less the insulator's, and that for electrons is the insulator's conduction edge less the channel's. By our own rule, the glass's valence edge passes over one filled level for every 20 anions, which in oxides usually puts it 0.2 to 0.7 eV under the highest, and with nitrogen can put it further. Its conduction edge passes over up to as many empty levels that are spread over fewer than ten atoms.", "run_times": ["r²SCAN and HSE06 on the channel's crystal (4 atoms): 11 s on 16 vCPUs (Intel Xeon).", "melt, quench and vibrations of the glass with PET-MAD, 6 runs (98 atoms): 1,803 to 2,011 s each on 4 vCPUs (AMD EPYC).", "r²SCAN relaxation of the glass in the DFT code, 6 runs (98 atoms): 229 to 930 s each on 16 vCPUs (AMD EPYC, Intel Xeon).", "levels of the glass in the DFT code, once with HSE06 and twice with dielectric-dependent PBE0, 6 runs (98 atoms): 443 to 724 s each on 16 vCPUs (AMD EPYC, Intel Xeon).", "melt and quench of the insulator on the channel with PET-MAD, 10 runs (284 atoms): 761 to 2,189 s each on 16 vCPUs (AMD EPYC, Intel Xeon).", "r²SCAN relaxation of the stack in the DFT code, 10 runs (374 atoms): 537 to 1,206 s each on 16 vCPUs (AMD EPYC, Intel Xeon)."]}